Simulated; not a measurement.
{"material": "anatase TiO₂ with 1 Al for Ti and 1 F for O in 16 formula units, in the lowest arrangement found, stress-free", "wanted": "its permittivity, soft modes and gap, as a capacitor's dielectric", "series": ["anatase TiO₂ with 1 Al for Ti in 16 formula units, made neutral, in the lowest arrangement found, stress-free: what makes it neutral changes", "anatase TiO₂ with n times 1 Al for Ti and 1 F for O, in the lowest arrangement found, stress-free: the share changes", "anatase TiO₂ with 1 M for Ti and 1 F for O in 16 formula units, in the lowest arrangement found, stress-free: M changes"], "method": "Plane-wave PAW DFT in VASP 6.6.1 (a patched build, r10), at 0 K and without spin, in a neutral periodic cell, Ti₁₅AlO₃₁F. It has a cutoff of 600 eV, mostly the GW potentials, a correction for Pulay stress, and 4 k-points, moved a quarter of a step off Γ. The learned potential PET-MAD relaxed all 9 distinct arrangements of the added and missing atoms. It then searched for distortions from 196 shaken starts, and PBEsol relaxed its lowest minimum. The arrangements had two searches, of which the second and longer favoured symmetric ones, and replaced the first only if PBEsol put it 3 meV per formula unit lower. Each functional relaxed the atoms and the lattice itself, and went on downhill wherever a vibration at Γ was unstable, alone or with a strain, whose stiffness was taken from the learned potential. So only distortions with this cell's period were tried. Force constants are by central differences: along all 141 directions in PBEsol, and along the soft and polar ones (21 in r²SCAN+rVV10 and 29 in the LDA) in the others, with PBEsol's between the rest. Optical permittivities and Born charges are by perturbation theory, which VASP doesn't have for meta-GGAs. So each permittivity that is labelled r²SCAN+rVV10 has that functional's structure and forces, but PBEsol's optical part and Born charges on that structure. For fields of 1 MV/cm, the atoms are relaxed at fixed strain under the field's forces on their zero-field Born charges, with the symmetry that the field leaves. Gaps are on a finer mesh through Γ. A hybrid's is for the r²SCAN+rVV10 structure, as PBEsol's gap there plus the hybrid's change from it on a coarse mesh. The dielectric-dependent hybrid is PBE0 with its share of exact exchange set to 1 over PBEsol's mean optical permittivity there.", "definitions": "Permittivities are relative and at fixed strain, for one domain with classical ions at 0 K, and have no part from moving walls, hopping defects or carriers. a, b and c are the conventional axes of the ideal anatase structure, as this cell deforms them. Where it shears them, values along a, b and c are along the three perpendicular directions that lie nearest to them. A mean is a third of the trace. A numerical range is for every force constant being 0.1 eV/Å² stiffer or softer, and a permittivity is given as over a value where a direction that carries a dipole is too flat to resolve. The permittivity between two fields is the change in electric displacement over the change in field, each applied to the relaxed cell. An axis's soft mode is the lowest transverse vibration that gives at least a tenth of the ions' permittivity along it, or else the one that gives most. Where several give about a tenth, a slight change in the forces can change which that is. A negative frequency is an imaginary one. A polar distortion is one that allows a polarisation which the ions on their ideal sites wouldn't, and may be only a dopant's off-centring. Shifts are from the nearest ideal sites, less the anions' mean shift. Their polarisation has no part from the electrons, and includes that of the atoms that move around a dopant or vacancy, which isn't ferroelectricity. Space groups hold within 0.012 Å, and coordinations are Hoppe's effective ones. A cell's framework is the bonds of the cations on Ti's sites, up to 1.3 times each one's mean length. The cell counts as its phase while it keeps most of the ideal framework's bonds, gains few others, and keeps roughly its shape, so it may be tilted, distorted, or rebuilt around a dopant.", "known_errors": ["Against measurements, where the first method is judged by marks that were set beforehand. In these checks alone, a cell with any polar distortion counts as having a 1/ε of 0, since none of the measured crystals is ferroelectric.", "1/ε of rutile, anatase, SnO₂ and GeO₂ at room temperature, in r²SCAN+rVV10, PBEsol and the LDA: 7 values are off by a mean 27%, 31% and 21%, or with signs −23%, −31% and −19% (mark 20%). That misses.", "1/ε of rutile, titanates and BaZrO₃ under 50 K, in r²SCAN+rVV10, PBEsol and the LDA: 6 values are off by a mean 32%, 49% and 31%, or with signs −27%, −49% and −2.7% (mark 20%). That misses.", "1/ε between undoped oxides or their axes, in r²SCAN+rVV10, PBEsol and the LDA: 20 changes are off by 23%, 24% and 26% of their mean size (mark 50%); the sign is right in 20, 20 and 20 of 20 (mark 80%). That passes. Scored again afterwards, with each polar cell's own permittivity: 20 changes are off by 24%, 26% and 26% of their mean size; the sign is right in 20, 19 and 20 of 20.", "1/ε with doping or alloying, in rutile, perovskites and MgO, where Al in rutile has only a sign, in r²SCAN+rVV10, PBEsol and the LDA: 7 changes are off by 132%, 122% and 136% of their mean size (mark 50%); the sign is right in 8, 5 and 7 of 10 (mark 80%). That misses. Scored again afterwards, with each polar cell's own permittivity: 7 changes are off by 62%, 72% and 63% of their mean size; the sign is right in 8, 6 and 7 of 10.", "SrTiO₃'s permittivity between ±1 MV/cm at room temperature, from a fit that is probably extrapolated, and which of two directions in rutile a field lowers more, in r²SCAN+rVV10, PBEsol and the LDA: 1 value is off by 39%, 54% and 17%, or with signs 39%, 54% and 17% (mark 30%); the sign is right in 1, 1 and 1 of 1 (mark 100%). That misses.", "Undoped oxides' soft modes at room temperature, in r²SCAN+rVV10, PBEsol and the LDA: 11 values are off by a mean 17%, 27% and 15%, or with signs −14%, −27% and −9% (mark 15%). That misses.", "Undoped oxides' lattice constants at room temperature, in r²SCAN+rVV10, PBEsol and the LDA: 12 values are off by a mean 0.2%, 0.3% and 1.2%, or with signs −0.2%, −0.3% and −1.2% (mark 0.5%). That passes.", "Undoped oxides' optical permittivity, which for the first method is PBEsol's on its structure, in r²SCAN+rVV10, PBEsol and the LDA: 7 values are off by a mean 15%, 16% and 15%, or with signs 15%, 16% and 15% (mark 10%). That misses.", "Undoped oxides' gaps, mostly optical ones, in HSE06, the dielectric-dependent hybrid, r²SCAN+rVV10, PBEsol and the LDA: 18 values are off by a mean 8%, 6%, 29%, 42% and 40%, or with signs −2.6%, 3.0%, −29%, −42% and −40% (mark 10%); 11 changes are off by 38%, 20%, 38%, 48% and 43% of their mean size (mark 50%); the sign is right in 10, 11, 10, 9 and 10 of 11 (mark 80%). That passes.", "A ferroelectric cell's permittivity is that of one frozen domain. So a dopant or strain that makes it more polar can lower it here, and yet raise it at room temperature, by bringing the Curie point nearer. No such permittivity has a check against measurements.", "A finer k-mesh moved a soft mode's force constant by up to 0.1 eV/Å² in rutile, anatase and SrTiO₃, which is about 3% of a permittivity of 100, and 30% of one of 1,000. Equivalent axes can differ by as much. Four cases were repeated whole on finer meshes, which moved their gaps by under 1%.", "In the first 63 repeats in Quantum ESPRESSO, with other potentials, PBEsol's 1/ε differed by a median 3%. Soft crystals differed more: KTaO₃'s permittivity was about 330 here and 2,500 there, and BaO's 109 and 75.", "A doped cell is one arrangement, and not an average over them. So the arrangement, and the cell's shape, can decide the sign of a change, and of a trend with the share.", "The learned potential slightly favours polar forms. Of the first 135 cells that were searched again from another seed, two ended lower, by 1 and 4 meV per formula unit. "], "static_permittivity_along_a_b_c": {"r²SCAN+rVV10": [50.9, 49.8, 24.9], "PBEsol": [55.5, 54.7, 26.4], "LDA": [46.7, 45.8, 24.6]}, "mean_static_permittivity": {"r²SCAN+rVV10": 41.9, "PBEsol": 45.6, "LDA": 39.0}, "optical_permittivity_along_a_b_c": {"PBEsol on the r²SCAN+rVV10 structure": [6.54, 6.43, 5.92], "PBEsol": [6.52, 6.41, 5.92], "LDA": [6.56, 6.45, 5.93]}, "along a (the most polarisable axis in PBEsol)": {"static_permittivity's_numerical_range": {"r²SCAN+rVV10": [50.2, 51.5], "PBEsol": [54.7, 56.4], "LDA": [46.2, 47.3]}, "permittivity_between_fields_of_±1_MV_per_cm": {"r²SCAN+rVV10": 50.4, "PBEsol": 55.1, "LDA": 46.4}, "polarisation_gained_in_each_field_uC_per_cm2": {"r²SCAN+rVV10": [4.38, 4.38], "PBEsol": [4.79, 4.79], "LDA": [4.02, 4.02]}, "energy_stored_in_each_field_J_per_cm3": {"r²SCAN+rVV10": [2.17, 2.17], "PBEsol": [2.38, 2.38], "LDA": [2.0, 2.0]}}, "soft_mode_along_a_b_c_per_cm": {"r²SCAN+rVV10": [204, 257, 322], "PBEsol": [192, 244, 310], "LDA": [256, 252, 344]}, "its_share_of_the_ions'_permittivity": {"r²SCAN+rVV10": [0.18, 0.39, 0.14], "PBEsol": [0.19, 0.35, 0.17], "LDA": [0.42, 0.33, 0.31]}, "the_cell's_lowest_and_highest_optical_vibration_per_cm": {"PBEsol": [71, 841]}, "gap_eV": {"r²SCAN+rVV10": 2.56, "PBEsol": 2.16, "LDA": 2.14, "HSE06": 3.72, "dielectric-dependent hybrid": 3.61}, "dielectric-dependent_hybrid's_share_of_exact_exchange": 0.159, "space_group": {"r²SCAN+rVV10": "Pm, whose arrangement is itself polar", "PBEsol": "Pm, whose arrangement is itself polar", "LDA": "Pm, whose arrangement is itself polar"}, "a_b_c_A": {"r²SCAN+rVV10": [3.771, 3.768, 9.502], "PBEsol": [3.767, 3.765, 9.53], "LDA": [3.738, 3.736, 9.44]}, "angles_deg": {"r²SCAN+rVV10": [90.0, 90.0, 90.0], "PBEsol": [90.0, 90.0, 90.0], "LDA": [90.0, 90.0, 90.0]}, "volume_per_formula_unit_A3": {"r²SCAN+rVV10": 33.75, "PBEsol": 33.79, "LDA": 32.96}, "mean_polar_shift_of_Ti_along_a_b_c_A": {"r²SCAN+rVV10": [0.0, 0.01, 0.024], "PBEsol": [0.0, 0.01, 0.024], "LDA": [0.0, 0.009, 0.022]}, "polarisation_of_the_ions'_shifts_by_formal_charges_uC_per_cm2": {"r²SCAN+rVV10": 3.9, "PBEsol": 4.0, "LDA": 3.7}, "what_explains_them_in_r²SCAN+rVV10": {"by_element": {"Ti": {"mean_bond_A": 1.941, "shortest_bond_A": 1.798, "coordination": 5.9, "largest_shift_A": 0.17, "mean_PBEsol_born_charge_along_a_b_c_e": [6.44, 6.31, 5.53]}, "Al": {"mean_bond_A": 1.887, "shortest_bond_A": 1.854, "coordination": 6.0, "largest_shift_A": 0.03, "mean_PBEsol_born_charge_along_a_b_c_e": [3.75, 3.36, 3.68]}, "O": {"largest_shift_A": 0.1, "mean_PBEsol_born_charge_along_a_b_c_e": [-3.21, -3.09, -2.74]}, "F": {"largest_shift_A": 0.15, "mean_PBEsol_born_charge_along_a_b_c_e": [-0.87, -2.24, -1.6]}}, "framework's_bonds": {"ideal": 96, "lost": 0, "new": 0}, "valence_edge": {"over_the_mean_potential_at_the_oxygen_cores_eV": 122.31, "elements'_shares": {"O": 0.98}}, "conduction_edge": {"over_the_mean_potential_at_the_oxygen_cores_eV": 124.88, "elements'_shares": {"Ti": 0.97}}}, "changes": {"from": "anatase TiO₂, stress-free", "1000 over the mean static permittivity": {"r²SCAN+rVV10": 2.9, "PBEsol": 2.7, "LDA": 3.2, "methods_agree_on_the_sign": "yes"}, "the permittivity between fields of ±1 MV/cm along the most polarisable axis": {"r²SCAN+rVV10": -6.9, "PBEsol": -7.5, "LDA": -6.7, "methods_agree_on_the_sign": "yes"}, "the gap, in eV": {"r²SCAN+rVV10": 0.01, "PBEsol": 0.02, "LDA": 0.03, "HSE06": 0.03, "dielectric-dependent hybrid": 0.11, "methods_agree_on_the_sign": "too close to tell"}}, "r²SCAN+rVV10_structure": {"cell_A": [[7.542, 0.0, 0.0], [0.0, 7.535, 0.003], [0.0, 0.003, 9.502]], "fractional_positions": {"Ti": "0.9963 0.9973 0.0028; 0.2500 0.2716 0.4974; 0.9999 0.2491 0.2498; 0.2500 0.9957 0.7588; 0.9994 0.5012 0.0011; 0.0029 0.7486 0.2576; 0.2500 0.5048 0.7494; 0.5037 0.9973 0.0028; 0.7500 0.2502 0.5003; 0.5001 0.2491 0.2498; 0.7500 0.9997 0.7487; 0.5006 0.5012 0.0011; 0.7500 0.7502 0.4998; 0.4971 0.7486 0.2576; 0.7500 0.5003 0.7495", "Al": "0.2500 0.7464 0.4969", "O": "0.0000 0.9990 0.2088; 0.2500 0.2449 0.6989; 0.0008 0.2468 0.4584; 0.2500 0.9970 0.9561; 0.0021 0.2493 0.0418; 0.2500 0.2527 0.2898; 0.9995 0.0007 0.7921; 0.9984 0.4997 0.2086; 0.2500 0.7553 0.6975; 0.0025 0.7522 0.4620; 0.2500 0.5016 0.9551; 0.2500 0.5052 0.5358; 0.0024 0.7494 0.0423; 0.2500 0.7481 0.2979; 0.0012 0.4994 0.7906; 0.5000 0.9990 0.2088; 0.7500 0.2501 0.7092; 0.4992 0.2468 0.4584; 0.7500 0.9988 0.9604; 0.7500 0.0008 0.5433; 0.4979 0.2493 0.0418; 0.7500 0.2495 0.2921; 0.5005 0.0007 0.7921; 0.5016 0.4997 0.2086; 0.7500 0.7497 0.7101; 0.4975 0.7522 0.4620; 0.7500 0.5000 0.9582; 0.7500 0.4990 0.5420; 0.4976 0.7494 0.0423; 0.7500 0.7495 0.2948; 0.4988 0.4994 0.7906", "F": "0.2500 0.9932 0.5259"}}, "run_times": ["a search with the learned potential PET-MAD (48 atoms): 225 s on 16 vCPUs (AMD EPYC).", "a search with the learned potential PET-MAD (48 atoms): 306 s on 32 vCPUs (AMD EPYC).", "PBEsol relaxation in VASP, 2 runs (48 atoms): 339 to 412 s each on 32 vCPUs (AMD EPYC).", "PBEsol forces on displaced atoms in VASP, 7 runs (48 atoms): 1,299 to 3,894 s each on 32 vCPUs (AMD EPYC, Intel Xeon).", "r²SCAN+rVV10 relaxation in VASP (48 atoms): 1,331 s on 32 vCPUs (AMD EPYC).", "PBEsol permittivity and Born charges by perturbation theory in VASP, 2 runs (48 atoms): 1,399 to 1,718 s each on 32 vCPUs (AMD EPYC).", "r²SCAN+rVV10 forces on displaced atoms in VASP, 5 runs (48 atoms): 724 to 2,290 s each on 32 vCPUs (AMD EPYC).", "r²SCAN+rVV10 relaxation under constant forces in VASP (48 atoms): 1,266 s on 32 vCPUs (AMD EPYC).", "r²SCAN+rVV10 levels on a fine mesh in VASP (48 atoms): 1,414 s on 32 vCPUs (AMD EPYC).", "PBEsol relaxation under constant forces in VASP (48 atoms): 204 s on 32 vCPUs (AMD EPYC).", "PBEsol levels on a fine mesh in VASP, 2 runs (48 atoms): 756 to 826 s each on 32 vCPUs (AMD EPYC).", "LDA relaxation in VASP (48 atoms): 560 s on 32 vCPUs (AMD EPYC).", "LDA forces on displaced atoms in VASP, 6 runs (48 atoms): 218 to 1,294 s each on 32 vCPUs (AMD EPYC, Intel Xeon).", "LDA permittivity and Born charges by perturbation theory in VASP (48 atoms): 1,662 s on 32 vCPUs (AMD EPYC).", "LDA relaxation under constant forces in VASP (48 atoms): 242 s on 32 vCPUs (AMD EPYC).", "LDA levels on a fine mesh in VASP (48 atoms): 860 s on 32 vCPUs (AMD EPYC).", "HSE06 single point in VASP (48 atoms): 1,257 s on 32 vCPUs (AMD EPYC).", "dielectric-dependent hybrid single point in VASP (48 atoms): 891 s on 32 vCPUs (Intel Xeon)."]}